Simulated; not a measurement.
{"formula": "Y3CuO6", "space_group": "P-1", "property": "lattice thermal conductivity", "of": {"temperature_K": 600}, "method": {"name": "the phonons' Boltzmann equation by relaxation times, with three-phonon and isotope scattering, and wave-like tunnelling between branches, on forces from r²SCAN", "program": "The DFT code and phono3py 4.13, with our own scripts for the force constants", "known_error": "In our tests near 300 K, some in PBEsol, crystals that were too anharmonic for this method or had imaginary modes came out at 0.3 to 4 times the measured value."}, "notes": ["The crystal is taken as perfectly ordered, and any mixing of its elements on one kind of site, as in a solid solution, would usually lower the conductivity, and greatly if their masses differ widely.", "An element's sites are numbered in the order in which the structure lists them.", "Wavevectors q are in the reciprocal axes of the conventional cell.", "The remaining notes are on the crystal's structure and ground state.", "In our tests on oxides and fluorides of Cu or Ag that is beyond divalent, the gap in r²SCAN was typically 45 to 65% narrower than HSE06's, which may itself be too wide."], "caution": "Some of these results are doubtful; see the notes after them.", "structure": {"cell": {"a": 3.579, "b": 5.394, "c": 6.826, "alpha": 91.11, "beta": 102.29, "gamma": 91.53}, "sites": [["Y", "1a", 0, 0, 0], ["Y", "2i", 0.3908, 0.468, 0.73], ["Cu", "1b", 0, 0, 0.5], ["O", "2i", 0.1236, 0.8049, 0.302], ["O", "2i", 0.1499, 0.2904, 0.388], ["O", "2i", 0.4798, 0.7428, 0.9788]], "relaxed_in": "r²SCAN", "starting_structure": "a calculated one from the Open Quantum Materials Database"}, "values": {"conductivity_W_per_m_K": null}, "ground_state": {"method": "r²SCAN", "program": "dft", "energy_above_hull_meV_per_atom": 20, "magnetic_order": "none"}, "notes_on_the_results": {"notes": ["The conductivity isn't settled, since the fitted force constants give imaginary phonons, among them one of 21i cm⁻¹ at q = (1/2, 0, 1/2) (in the Brillouin zone of P-1), with 81% of its kinetic energy on Y (77% on Y1) and 19% on O, so the crystal may be unstable at 0 K in this method, though the error from the fit or the k-points can be as large in a soft mode.", "With the imaginary modes simply left out, phono3py gives 2.3 W/(m K) at 600 K, as a mean over directions, with principal values from 2.0 to 2.7. That is by relaxation times and tunnelling, and without four-phonon scattering. It may be far off, and counts as no value. In our test in DFT, five real crystals with modes of up to 110i cm⁻¹ came out at 0.3 to 1.9 times their measured conductivities.", "In its harmonic spectrum, by frozen waves, a mode at Γ or on the zone's boundary is too soft, beside the calculation's noise, to be sure of its frequency or that it's real."]}, "run_times": {"this_property": ["Drawing of randomly displaced supercells: 2 s on 4 vCPUs (Intel Xeon).", "r²SCAN single point, 90 runs: from 13 s (30 atoms, 12 k-points) to 33 s (40 atoms, 12 k-points) on 4 vCPUs (AMD EPYC), summing to 34 min.", "r²SCAN single point, 56 runs: from 9 s (50 atoms, 10 k-points) to 28 s (50 atoms, 3×3×3 k-mesh) on 16 vCPUs, summing to 12 min.", "r²SCAN DFPT permittivity and Born charges with their ground state (10 atoms, 192 k-points, further k-points of its own for the field's response): 23 s on 16 vCPUs (AMD EPYC).", "phono3py, harmonic phonons, after a fit of force constants to given forces (10 atoms, 945 q-points): 2.2 min on 16 vCPUs (AMD EPYC).", "phono3py, phonon Boltzmann transport by relaxation times with three-phonon scattering, after a fit of force constants to given forces (10 atoms, 945 q-points): 4.5 min on 16 vCPUs (Intel Xeon).", "Together these used 7.3 vCPU-hours."]}}